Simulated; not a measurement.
{"material": "monolayer PbI₂ on NiSi₂(111)", "family": "contacts to monolayer semiconductors", "design": {"channel": "PbI2", "contact": "NiSi2", "face": null}, "system": "monolayer PbI₂ on NiSi₂(111)", "channel": "PbI₂", "contact": "NiSi₂", "contact_structure": "fluorite", "contact_face": "(111)", "method": "One unstrained sheet on a slab of the contact, relaxed in r²SCAN+rVV10 by our DFT code, with 0.1 eV of Gaussian smearing, from a structure that the learned potential PET-MAD had chosen and relaxed. The Fermi level and the electrostatic potential are from r²SCAN+rVV10 single points in our DFT code. The work of separation is from r²SCAN+rVV10 single points on the whole and its two parts, in our DFT code. The free sheet's HSE06 band edges, from our DFT code, with spin–orbit shifts from HSE06 runs with and without the coupling in our DFT code, are placed by the electrostatic potential at the sheet's innermost atoms. The values are the cells' weighted mean. The check against measurements used spin–orbit shifts from r²SCAN+rVV10 in VASP, and wasn't repeated with the shifts that are used here.", "check_against_measurements": {"summary": "Against published spectra of 18 monolayers on clean conductors (such as those of Bruix et al.), hole barriers were 0.20 eV off (root mean square, and 0.64 at worst), and the change from one channel to another 0.13 eV off, while three monolayer transistors' electron barriers (Xing et al. and Liu et al.) were 0.16 to 0.63 eV under the calculated ones. The change from one contact to another is much less sure: in those spectra it was 0.23 eV off, no better than predicting no change (0.20), and in devices, mostly of thicker flakes that were calculated as one sheet, it was 0.34 eV off against 0.42, a gain that rests on one laboratory's series, with only 5 of 14 large calculated changes measured at half their size or more. One more measured contact gave no result, as its relaxation didn't settle. A later comparison, with one spectrum each of MoSSe, WSSe, PtTe₂, phosphorene, arsenene and PbI₂ (such as that of Sakano et al.), was worse: their hole barriers were 0.38 eV off (0.73 for phosphorene), and a change of channel 0.41 eV, against 0.73 for predicting none. Beyond those, only the dichalcogenides of Mo and W, PtSe₂, InSe and GaSe were compared. The other properties, the metallic compounds and most of the other contacts weren't.", "properties": {"electron barrier": {"bar": "missed, with an error of 0.23 eV in a change of contact in spectra, against 0.20 for predicting no change, though it met the bar in devices and, over all the spectra, for a change of channel", "least_change_taken_as_resolved": "0.45 eV"}, "hole barrier": {"bar": "missed, with an error of 0.23 eV in a change of contact in spectra, against 0.20 for predicting no change, though it met the bar in devices and, over all the spectra, for a change of channel", "least_change_taken_as_resolved": "0.45 eV"}}, "failed": {"a barrier's change between two contacts, against spectra": "an error in a change of 0.23 eV, against a bar of 0.40 and 0.20 for predicting no change, though it beat that against devices"}}, "limits": "This is an ideal, clean and static contact to an undoped sheet, unlike a metal that is evaporated straight onto one. The free sheet's edges are moved rigidly, which leaves out the contact's screening of the gap and the mixing of their states. Barriers read from transistors can be far lower. Only pure Fe, Co and Ni have spin, and no charge density wave is looked for, though a contact's free top layer can relax into one. The sheet can shift one thin slab's work function by up to about 0.3 eV.", "definitions": "The electron barrier is the sheet's conduction edge less the Fermi level, and the hole barrier the Fermi level less its valence edge. The spacing is between the two facing planes of atoms. The work of separation parts the two without letting either relax.", "free_sheet": {"structure": "1T", "lattice_A": [4.556, 4.556], "ionisation_energy_eV": 6.732, "electron_affinity_eV": 4.278}, "values": {"electron_barrier_eV": 0.104, "hole_barrier_eV": 2.35, "work_function_of_slab_underside_eV": 4.616, "vacuum_level_change_on_adding_sheet_eV": -0.244, "rigid_work_of_separation_J_per_m2": 0.238, "spacing_between_outer_planes_A": 3.408}, "cells": [{"contact_thickness": "9 planes", "contact_strains": [-0.0027, -0.0027], "area_A2": 161.77, "weight": 0.5, "values": {"electron_barrier_eV": 0.077, "hole_barrier_eV": 2.377, "work_function_of_slab_underside_eV": 4.588, "vacuum_level_change_on_adding_sheet_eV": -0.243, "rigid_work_of_separation_J_per_m2": 0.237, "spacing_between_outer_planes_A": 3.414}, "largest_force_eV_per_A": 0.017, "structure_from_learned_potential": {"cell_A": [[13.667, 0.0, 0.0], [-6.834, 11.836, 0.0], [0.0, 0.0, 28.951]], "symbols": ["I", "Pb", "I", "I", "Pb", "I", "I", "Pb", "I", "I", "Pb", "I", "I", "Pb", "I", "I", "Pb", "I", "I", "Pb", "I", "I", "Pb", "I", "I", "Pb", "I", "Si", "Si", "Si", "Si", "Si", "Si", "Si", "Si", "Si", "Si", "Si", "Si", "Si", "Ni", "Ni", "Ni", "Ni", "Ni", "Ni", "Ni", "Ni", "Ni", "Ni", "Ni", "Ni", "Ni", "Si", "Si", "Si", "Si", "Si", "Si", "Si", "Si", "Si", "Si", "Si", "Si", "Si", "Si", "Si", "Si", "Si", "Si", "Si", "Si", "Si", "Si", "Si", "Si", "Si", "Si", "Ni", "Ni", "Ni", "Ni", "Ni", "Ni", "Ni", "Ni", "Ni", "Ni", "Ni", "Ni", "Ni", "Si", "Si", "Si", "Si", "Si", "Si", "Si", "Si", "Si", "Si", "Si", "Si", "Si", "Si", "Si", "Si", "Si", "Si", "Si", "Si", "Si", "Si", "Si", "Si", "Si", "Si", "Ni", "Ni", "Ni", "Ni", "Ni", "Ni", "Ni", "Ni", "Ni", "Ni", "Ni", "Ni", "Ni", "Si", "Si", "Si", "Si", "Si", "Si", "Si", "Si", "Si", "Si", "Si", "Si", "Si"], "positions_A": [[6.738, 4.601, 21.94], [6.735, 7.252, 20.065], [9.029, 5.936, 18.162], [4.466, 8.556, 21.948], [4.468, 11.178, 20.064], [6.757, 9.86, 18.146], [2.19, 12.505, 21.939], [2.183, 15.133, 20.072], [4.462, 13.797, 18.159], [11.287, 4.614, 21.941], [11.295, 7.254, 20.065], [13.566, 5.928, 18.161], [9.012, 8.555, 21.95], [9.013, 11.186, 20.061], [11.29, 9.894, 18.142], [6.74, 12.504, 21.95], [6.744, 15.128, 20.063], [8.994, 13.804, 18.144], [15.849, 4.605, 21.947], [15.847, 7.242, 20.063], [18.129, 5.918, 18.16], [13.572, 8.559, 21.948], [13.562, 11.179, 20.065], [15.858, 9.87, 18.158], [11.297, 12.496, 21.949], [11.279, 15.129, 20.066], [13.56, 13.819, 18.166], [0.004, -0.002, 14.719], [3.685, 0.913, 14.716], [1.061, 3.641, 14.707], [-1.57, 6.369, 14.701], [-4.197, 9.102, 14.718], [7.36, 1.822, 14.684], [4.738, 4.554, 14.698], [2.109, 7.284, 14.709], [-0.523, 10.012, 14.707], [11.046, 2.725, 14.688], [8.42, 5.464, 14.686], [5.787, 8.197, 14.708], [3.156, 10.926, 14.7], [3.164, 3.037, 13.941], [6.841, 3.947, 13.948], [4.211, 6.679, 13.937], [1.576, 9.405, 13.937], [5.785, 0.301, 13.946], [10.521, 4.846, 13.947], [7.891, 7.582, 13.944], [5.254, 10.318, 13.943], [9.46, 1.212, 13.948], [0.534, 5.76, 13.937], [-2.096, 8.486, 13.942], [-4.726, 11.224, 13.947], [-0.52, 2.12, 13.947], [1.584, 1.514, 13.222], [5.259, 2.426, 13.215], [2.634, 5.16, 13.216], [0.006, 7.884, 13.217], [-2.625, 10.616, 13.222], [8.94, 3.336, 13.209], [6.309, 6.072, 13.214], [3.68, 8.799, 13.217], [1.052, 11.526, 13.214], [-1.041, 4.245, 13.214], [-3.674, 6.977, 13.215], [7.362, 9.711, 13.224], [11.57, 0.603, 13.216], [5.257, 10.319, 11.641], [-4.731, 11.229, 11.641], [-0.526, 2.124, 11.641], [10.513, 4.856, 11.641], [7.885, 7.587, 11.641], [5.782, 0.304, 11.641], [3.154, 3.035, 11.641], [0.526, 5.766, 11.641], [-2.103, 8.498, 11.641], [9.462, 1.214, 11.641], [6.834, 3.945, 11.641], [4.205, 6.677, 11.641], [1.577, 9.408, 11.641], [1.577, 1.518, 10.86], [5.257, 2.428, 10.86], [2.628, 5.159, 10.86], [0.0, 7.891, 10.86], [-2.628, 10.622, 10.86], [8.936, 3.338, 10.86], [6.308, 6.07, 10.86], [3.68, 8.801, 10.86], [1.051, 11.533, 10.86], [-1.051, 4.249, 10.86], [-3.68, 6.98, 10.86], [7.359, 9.712, 10.86], [11.564, 0.607, 10.86], [0.0, 0.0, 10.068], [3.68, 0.91, 10.068], [1.051, 3.642, 10.068], [-1.577, 6.373, 10.068], [-4.205, 9.105, 10.068], [7.359, 1.821, 10.068], [4.731, 4.552, 10.068], [2.103, 7.284, 10.068], [-0.526, 10.015, 10.068], [11.039, 2.731, 10.068], [8.411, 5.463, 10.068], [5.782, 8.194, 10.068], [3.154, 10.926, 10.068], [3.68, 8.801, 8.495], [7.359, 9.712, 8.495], [11.564, 0.607, 8.495], [8.936, 3.338, 8.495], [6.308, 6.07, 8.495], [-2.628, 10.622, 8.495], [1.577, 1.518, 8.495], [-1.051, 4.249, 8.495], [-3.68, 6.98, 8.495], [1.051, 11.533, 8.495], [5.257, 2.428, 8.495], [2.628, 5.159, 8.495], [0.0, 7.891, 8.495], [0.0, 0.0, 7.762], [3.68, 0.91, 7.762], [1.051, 3.642, 7.762], [-1.577, 6.373, 7.762], [-4.205, 9.105, 7.762], [7.359, 1.821, 7.762], [4.731, 4.552, 7.762], [2.103, 7.284, 7.762], [-0.526, 10.015, 7.762], [11.039, 2.731, 7.762], [8.411, 5.463, 7.762], [5.782, 8.194, 7.762], [3.154, 10.926, 7.762], [5.257, 10.319, 7.0], [-4.731, 11.229, 7.0], [-0.526, 2.124, 7.0], [10.513, 4.856, 7.0], [7.885, 7.587, 7.0], [5.782, 0.304, 7.0], [3.154, 3.035, 7.0], [0.526, 5.766, 7.0], [-2.103, 8.498, 7.0], [9.462, 1.214, 7.0], [6.834, 3.945, 7.0], [4.205, 6.677, 7.0], [1.577, 9.408, 7.0]]}, "structure_after_dft": {"cell_A": [[13.667, 0.0, 0.0], [-6.834, 11.836, 0.0], [0.0, 0.0, 28.951]], "symbols": ["I", "Pb", "I", "I", "Pb", "I", "I", "Pb", "I", "I", "Pb", "I", "I", "Pb", "I", "I", "Pb", "I", "I", "Pb", "I", "I", "Pb", "I", "I", "Pb", "I", "Si", "Si", "Si", "Si", "Si", "Si", "Si", "Si", "Si", "Si", "Si", "Si", "Si", "Ni", "Ni", "Ni", "Ni", "Ni", "Ni", "Ni", "Ni", "Ni", "Ni", "Ni", "Ni", "Ni", "Si", "Si", "Si", "Si", "Si", "Si", "Si", "Si", "Si", "Si", "Si", "Si", "Si", "Si", "Si", "Si", "Si", "Si", "Si", "Si", "Si", "Si", "Si", "Si", "Si", "Si", "Ni", "Ni", "Ni", "Ni", "Ni", "Ni", "Ni", "Ni", "Ni", "Ni", "Ni", "Ni", "Ni", "Si", "Si", "Si", "Si", "Si", "Si", "Si", "Si", "Si", "Si", "Si", "Si", "Si", "Si", "Si", "Si", "Si", "Si", "Si", "Si", "Si", "Si", "Si", "Si", "Si", "Si", "Ni", "Ni", "Ni", "Ni", "Ni", "Ni", "Ni", "Ni", "Ni", "Ni", "Ni", "Ni", "Ni", "Si", "Si", "Si", "Si", "Si", "Si", "Si", "Si", "Si", "Si", "Si", "Si", "Si"], "positions_A": [[6.743, 4.584, 21.817], [6.748, 7.241, 19.954], [9.039, 5.954, 18.047], [4.48, 8.546, 21.857], [4.477, 11.167, 19.956], [6.759, 9.853, 18.053], [2.198, 12.515, 21.817], [2.185, 15.129, 19.925], [4.474, 13.779, 18.048], [11.268, 4.62, 21.821], [11.3, 7.262, 19.954], [13.579, 5.932, 18.085], [9.014, 8.559, 21.848], [9.014, 11.186, 19.944], [11.292, 9.898, 18.05], [6.741, 12.501, 21.85], [6.733, 15.122, 19.957], [8.984, 13.81, 18.054], [15.838, 4.591, 21.856], [15.852, 7.236, 19.984], [18.121, 5.924, 18.081], [13.572, 8.572, 21.855], [13.568, 11.186, 19.95], [15.86, 9.852, 18.081], [11.298, 12.493, 21.843], [11.274, 15.123, 19.954], [13.541, 13.818, 18.046], [0.0, 0.003, 14.662], [3.683, 0.905, 14.658], [1.049, 3.642, 14.652], [-1.584, 6.373, 14.644], [-4.211, 9.101, 14.661], [7.363, 1.818, 14.632], [4.731, 4.544, 14.642], [2.102, 7.282, 14.647], [-0.524, 10.014, 14.65], [11.036, 2.735, 14.635], [8.404, 5.458, 14.634], [5.78, 8.191, 14.653], [3.157, 10.929, 14.643], [3.155, 3.033, 13.941], [6.834, 3.943, 13.941], [4.204, 6.674, 13.937], [1.577, 9.408, 13.937], [5.785, 0.302, 13.94], [10.51, 4.854, 13.941], [7.882, 7.583, 13.941], [5.255, 10.319, 13.942], [9.461, 1.215, 13.941], [0.524, 5.765, 13.937], [-2.104, 8.495, 13.941], [-4.731, 11.228, 13.942], [-0.528, 2.126, 13.941], [1.577, 1.516, 13.24], [5.253, 2.423, 13.233], [2.626, 5.157, 13.235], [-0.001, 7.89, 13.235], [-2.63, 10.619, 13.24], [8.935, 3.338, 13.226], [6.303, 6.069, 13.232], [3.68, 8.799, 13.236], [1.052, 11.528, 13.231], [-1.05, 4.25, 13.232], [-3.682, 6.982, 13.234], [7.358, 9.711, 13.241], [11.568, 0.606, 13.234], [5.257, 10.319, 11.659], [-4.731, 11.229, 11.659], [-0.526, 2.124, 11.659], [10.513, 4.856, 11.659], [7.885, 7.587, 11.659], [5.782, 0.304, 11.659], [3.154, 3.035, 11.659], [0.526, 5.766, 11.659], [-2.103, 8.498, 11.659], [9.462, 1.214, 11.659], [6.834, 3.945, 11.659], [4.205, 6.677, 11.659], [1.577, 9.408, 11.659], [1.577, 1.518, 10.874], [5.257, 2.428, 10.874], [2.628, 5.159, 10.874], [0.0, 7.891, 10.874], [-2.628, 10.622, 10.874], [8.936, 3.338, 10.874], [6.308, 6.07, 10.874], [3.68, 8.801, 10.874], [1.051, 11.533, 10.874], [-1.051, 4.249, 10.874], [-3.68, 6.98, 10.874], [7.359, 9.712, 10.874], [11.564, 0.607, 10.874], [0.0, 0.0, 10.094], [3.68, 0.91, 10.094], [1.051, 3.642, 10.094], [-1.577, 6.373, 10.094], [-4.205, 9.105, 10.094], [7.359, 1.821, 10.094], [4.731, 4.552, 10.094], [2.103, 7.284, 10.094], [-0.526, 10.015, 10.094], [11.039, 2.731, 10.094], [8.411, 5.463, 10.094], [5.782, 8.194, 10.094], [3.154, 10.926, 10.094], [3.68, 8.801, 8.518], [7.359, 9.712, 8.518], [11.564, 0.607, 8.518], [8.936, 3.338, 8.518], [6.308, 6.07, 8.518], [-2.628, 10.622, 8.518], [1.577, 1.518, 8.518], [-1.051, 4.249, 8.518], [-3.68, 6.98, 8.518], [1.051, 11.533, 8.518], [5.257, 2.428, 8.518], [2.628, 5.159, 8.518], [0.0, 7.891, 8.518], [0.0, 0.0, 7.811], [3.68, 0.91, 7.811], [1.051, 3.642, 7.811], [-1.577, 6.373, 7.811], [-4.205, 9.105, 7.811], [7.359, 1.821, 7.811], [4.731, 4.552, 7.811], [2.103, 7.284, 7.811], [-0.526, 10.015, 7.811], [11.039, 2.731, 7.811], [8.411, 5.463, 7.811], [5.782, 8.194, 7.811], [3.154, 10.926, 7.811], [5.257, 10.319, 7.111], [-4.731, 11.229, 7.111], [-0.526, 2.124, 7.111], [10.513, 4.856, 7.111], [7.885, 7.587, 7.111], [5.782, 0.304, 7.111], [3.154, 3.035, 7.111], [0.526, 5.766, 7.111], [-2.103, 8.498, 7.111], [9.462, 1.214, 7.111], [6.834, 3.945, 7.111], [4.205, 6.677, 7.111], [1.577, 9.408, 7.111]]}}, {"contact_thickness": "12 planes", "contact_strains": [-0.0027, -0.0027], "area_A2": 161.77, "weight": 0.5, "values": {"electron_barrier_eV": 0.132, "hole_barrier_eV": 2.322, "work_function_of_slab_underside_eV": 4.644, "vacuum_level_change_on_adding_sheet_eV": -0.245, "rigid_work_of_separation_J_per_m2": 0.24, "spacing_between_outer_planes_A": 3.402}, "largest_force_eV_per_A": 0.009, "structure_from_learned_potential": {"cell_A": [[13.667, 0.0, 0.0], [-6.834, 11.836, 0.0], [0.0, 0.0, 32.057]], "symbols": ["I", "Pb", "I", "I", "Pb", "I", "I", "Pb", "I", "I", "Pb", "I", "I", "Pb", "I", "I", "Pb", "I", "I", "Pb", "I", "I", "Pb", "I", "I", "Pb", "I", "Si", "Si", "Si", "Si", "Si", "Si", "Si", "Si", "Si", "Si", "Si", "Si", "Si", "Ni", "Ni", "Ni", "Ni", "Ni", "Ni", "Ni", "Ni", "Ni", "Ni", "Ni", "Ni", "Ni", "Si", "Si", "Si", "Si", "Si", "Si", "Si", "Si", "Si", "Si", "Si", "Si", "Si", "Si", "Si", "Si", "Si", "Si", "Si", "Si", "Si", "Si", "Si", "Si", "Si", "Si", "Ni", "Ni", "Ni", "Ni", "Ni", "Ni", "Ni", "Ni", "Ni", "Ni", "Ni", "Ni", "Ni", "Si", "Si", "Si", "Si", "Si", "Si", "Si", "Si", "Si", "Si", "Si", "Si", "Si", "Si", "Si", "Si", "Si", "Si", "Si", "Si", "Si", "Si", "Si", "Si", "Si", "Si", "Ni", "Ni", "Ni", "Ni", "Ni", "Ni", "Ni", "Ni", "Ni", "Ni", "Ni", "Ni", "Ni", "Si", "Si", "Si", "Si", "Si", "Si", "Si", "Si", "Si", "Si", "Si", "Si", "Si", "Si", "Si", "Si", "Si", "Si", "Si", "Si", "Si", "Si", "Si", "Si", "Si", "Si", "Ni", "Ni", "Ni", "Ni", "Ni", "Ni", "Ni", "Ni", "Ni", "Ni", "Ni", "Ni", "Ni", "Si", "Si", "Si", "Si", "Si", "Si", "Si", "Si", "Si", "Si", "Si", "Si", "Si"], "positions_A": [[6.734, 4.602, 25.045], [6.731, 7.253, 23.171], [9.027, 5.938, 21.268], [4.462, 8.556, 25.055], [4.465, 11.179, 23.17], [6.754, 9.861, 21.251], [2.187, 12.506, 25.044], [2.18, 15.135, 23.177], [4.458, 13.797, 21.266], [11.284, 4.617, 25.046], [11.292, 7.257, 23.17], [13.563, 5.929, 21.266], [9.009, 8.557, 25.056], [9.01, 11.188, 23.166], [11.287, 9.896, 21.245], [6.737, 12.505, 25.056], [6.741, 15.13, 23.169], [8.99, 13.806, 21.249], [15.844, 4.607, 25.054], [15.844, 7.244, 23.168], [18.125, 5.92, 21.265], [13.569, 8.561, 25.055], [13.559, 11.18, 23.17], [15.854, 9.871, 21.264], [11.294, 12.498, 25.055], [11.274, 15.131, 23.171], [13.556, 13.821, 21.273], [0.003, -0.002, 17.826], [3.684, 0.914, 17.824], [1.061, 3.641, 17.815], [-1.57, 6.369, 17.81], [-4.197, 9.102, 17.825], [7.359, 1.822, 17.793], [4.738, 4.555, 17.807], [2.108, 7.284, 17.817], [-0.523, 10.012, 17.816], [11.045, 2.725, 17.796], [8.42, 5.465, 17.794], [5.787, 8.197, 17.816], [3.155, 10.926, 17.808], [3.164, 3.037, 17.046], [6.841, 3.947, 17.052], [4.211, 6.678, 17.042], [1.576, 9.405, 17.042], [5.785, 0.301, 17.05], [10.52, 4.846, 17.052], [7.891, 7.582, 17.048], [5.254, 10.318, 17.047], [9.46, 1.212, 17.052], [0.533, 5.76, 17.042], [-2.097, 8.486, 17.046], [-4.726, 11.224, 17.051], [-0.521, 2.12, 17.051], [1.583, 1.514, 16.33], [5.258, 2.426, 16.322], [2.633, 5.16, 16.324], [0.006, 7.885, 16.324], [-2.626, 10.617, 16.33], [8.94, 3.336, 16.316], [6.309, 6.072, 16.321], [3.68, 8.799, 16.324], [1.052, 11.527, 16.321], [-1.042, 4.246, 16.322], [-3.674, 6.978, 16.322], [7.361, 9.711, 16.331], [11.568, 0.604, 16.323], [5.257, 10.319, 14.754], [-4.731, 11.229, 14.754], [-0.526, 2.124, 14.754], [10.513, 4.856, 14.754], [7.885, 7.587, 14.754], [5.782, 0.304, 14.754], [3.154, 3.035, 14.754], [0.526, 5.766, 14.754], [-2.103, 8.498, 14.754], [9.462, 1.214, 14.754], [6.834, 3.945, 14.754], [4.205, 6.677, 14.754], [1.577, 9.408, 14.754], [1.577, 1.518, 13.956], [5.257, 2.428, 13.956], [2.628, 5.159, 13.956], [0.0, 7.891, 13.956], [-2.628, 10.622, 13.956], [8.936, 3.338, 13.956], [6.308, 6.07, 13.956], [3.68, 8.801, 13.956], [1.051, 11.533, 13.956], [-1.051, 4.249, 13.956], [-3.68, 6.98, 13.956], [7.359, 9.712, 13.956], [11.564, 0.607, 13.956], [0.0, 0.0, 13.19], [3.68, 0.91, 13.19], [1.051, 3.642, 13.19], [-1.577, 6.373, 13.19], [-4.205, 9.105, 13.19], [7.359, 1.821, 13.19], [4.731, 4.552, 13.19], [2.103, 7.284, 13.19], [-0.526, 10.015, 13.19], [11.039, 2.731, 13.19], [8.411, 5.463, 13.19], [5.782, 8.194, 13.19], [3.154, 10.926, 13.19], [3.68, 8.801, 11.632], [7.359, 9.712, 11.632], [11.564, 0.607, 11.632], [8.936, 3.338, 11.632], [6.308, 6.07, 11.632], [-2.628, 10.622, 11.632], [1.577, 1.518, 11.632], [-1.051, 4.249, 11.632], [-3.68, 6.98, 11.632], [1.051, 11.533, 11.632], [5.257, 2.428, 11.632], [2.628, 5.159, 11.632], [0.0, 7.891, 11.632], [0.0, 0.0, 10.871], [3.68, 0.91, 10.871], [1.051, 3.642, 10.871], [-1.577, 6.373, 10.871], [-4.205, 9.105, 10.871], [7.359, 1.821, 10.871], [4.731, 4.552, 10.871], [2.103, 7.284, 10.871], [-0.526, 10.015, 10.871], [11.039, 2.731, 10.871], [8.411, 5.463, 10.871], [5.782, 8.194, 10.871], [3.154, 10.926, 10.871], [5.257, 10.319, 10.065], [-4.731, 11.229, 10.065], [-0.526, 2.124, 10.065], [10.513, 4.856, 10.065], [7.885, 7.587, 10.065], [5.782, 0.304, 10.065], [3.154, 3.035, 10.065], [0.526, 5.766, 10.065], [-2.103, 8.498, 10.065], [9.462, 1.214, 10.065], [6.834, 3.945, 10.065], [4.205, 6.677, 10.065], [1.577, 9.408, 10.065], [2.103, 7.284, 8.497], [5.782, 8.194, 8.497], [3.154, 10.926, 8.497], [7.359, 1.821, 8.497], [4.731, 4.552, 8.497], [-4.205, 9.105, 8.497], [13.667, 0.0, 8.497], [11.039, 2.731, 8.497], [8.411, 5.463, 8.497], [-0.526, 10.015, 8.497], [3.68, 0.91, 8.497], [1.051, 3.642, 8.497], [-1.577, 6.373, 8.497], [5.257, 10.319, 7.768], [-4.731, 11.229, 7.768], [-0.526, 2.124, 7.768], [10.513, 4.856, 7.768], [7.885, 7.587, 7.768], [5.782, 0.304, 7.768], [3.154, 3.035, 7.768], [0.526, 5.766, 7.768], [-2.103, 8.498, 7.768], [9.462, 1.214, 7.768], [6.834, 3.945, 7.768], [4.205, 6.677, 7.768], [1.577, 9.408, 7.768], [3.68, 8.801, 7.0], [7.359, 9.712, 7.0], [11.564, 0.607, 7.0], [8.936, 3.338, 7.0], [6.308, 6.07, 7.0], [-2.628, 10.622, 7.0], [1.577, 1.518, 7.0], [-1.051, 4.249, 7.0], [-3.68, 6.98, 7.0], [1.051, 11.533, 7.0], [5.257, 2.428, 7.0], [2.628, 5.159, 7.0], [0.0, 7.891, 7.0]]}, "structure_after_dft": {"cell_A": [[13.667, 0.0, 0.0], [-6.834, 11.836, 0.0], [0.0, 0.0, 32.057]], "symbols": ["I", "Pb", "I", "I", "Pb", "I", "I", "Pb", "I", "I", "Pb", "I", "I", "Pb", "I", "I", "Pb", "I", "I", "Pb", "I", "I", "Pb", "I", "I", "Pb", "I", "Si", "Si", "Si", "Si", "Si", "Si", "Si", "Si", "Si", "Si", "Si", "Si", "Si", "Ni", "Ni", "Ni", "Ni", "Ni", "Ni", "Ni", "Ni", "Ni", "Ni", "Ni", "Ni", "Ni", "Si", "Si", "Si", "Si", "Si", "Si", "Si", "Si", "Si", "Si", "Si", "Si", "Si", "Si", "Si", "Si", "Si", "Si", "Si", "Si", "Si", "Si", "Si", "Si", "Si", "Si", "Ni", "Ni", "Ni", "Ni", "Ni", "Ni", "Ni", "Ni", "Ni", "Ni", "Ni", "Ni", "Ni", "Si", "Si", "Si", "Si", "Si", "Si", "Si", "Si", "Si", "Si", "Si", "Si", "Si", "Si", "Si", "Si", "Si", "Si", "Si", "Si", "Si", "Si", "Si", "Si", "Si", "Si", "Ni", "Ni", "Ni", "Ni", "Ni", "Ni", "Ni", "Ni", "Ni", "Ni", "Ni", "Ni", "Ni", "Si", "Si", "Si", "Si", "Si", "Si", "Si", "Si", "Si", "Si", "Si", "Si", "Si", "Si", "Si", "Si", "Si", "Si", "Si", "Si", "Si", "Si", "Si", "Si", "Si", "Si", "Ni", "Ni", "Ni", "Ni", "Ni", "Ni", "Ni", "Ni", "Ni", "Ni", "Ni", "Ni", "Ni", "Si", "Si", "Si", "Si", "Si", "Si", "Si", "Si", "Si", "Si", "Si", "Si", "Si"], "positions_A": [[6.738, 4.585, 24.926], [6.744, 7.244, 23.064], [9.04, 5.958, 21.16], [4.479, 8.546, 24.971], [4.476, 11.168, 23.067], [6.758, 9.854, 21.159], [2.198, 12.518, 24.927], [2.181, 15.132, 23.036], [4.471, 13.777, 21.161], [11.263, 4.624, 24.931], [11.296, 7.268, 23.067], [13.575, 5.937, 21.199], [9.008, 8.562, 24.959], [9.01, 11.188, 23.054], [11.289, 9.906, 21.16], [6.737, 12.504, 24.962], [6.73, 15.125, 23.068], [8.978, 13.809, 21.161], [15.832, 4.592, 24.971], [15.848, 7.238, 23.101], [18.113, 5.927, 21.195], [13.567, 8.578, 24.97], [13.565, 11.189, 23.063], [15.857, 9.852, 21.195], [11.293, 12.494, 24.955], [11.266, 15.123, 23.066], [13.534, 13.822, 21.159], [0.001, 0.005, 17.784], [3.685, 0.906, 17.782], [1.051, 3.644, 17.775], [-1.583, 6.374, 17.766], [-4.21, 9.102, 17.784], [7.365, 1.819, 17.753], [4.733, 4.546, 17.765], [2.103, 7.284, 17.771], [-0.522, 10.015, 17.773], [11.038, 2.737, 17.756], [8.406, 5.459, 17.756], [5.781, 8.192, 17.776], [3.159, 10.931, 17.766], [3.156, 3.035, 17.046], [6.835, 3.944, 17.045], [4.205, 6.675, 17.042], [1.579, 9.409, 17.042], [5.786, 0.303, 17.045], [10.511, 4.855, 17.045], [7.883, 7.584, 17.046], [5.256, 10.32, 17.046], [9.462, 1.216, 17.046], [0.525, 5.767, 17.042], [-2.103, 8.496, 17.046], [-4.73, 11.229, 17.048], [-0.527, 2.127, 17.046], [1.578, 1.517, 16.35], [5.254, 2.425, 16.342], [2.627, 5.159, 16.345], [0.001, 7.891, 16.345], [-2.629, 10.621, 16.349], [8.937, 3.339, 16.334], [6.304, 6.071, 16.341], [3.681, 8.801, 16.345], [1.053, 11.529, 16.34], [-1.048, 4.252, 16.341], [-3.681, 6.984, 16.343], [7.359, 9.713, 16.35], [11.569, 0.607, 16.343], [5.257, 10.319, 14.77], [-4.731, 11.229, 14.77], [-0.526, 2.124, 14.77], [10.513, 4.856, 14.77], [7.885, 7.587, 14.77], [5.782, 0.304, 14.77], [3.154, 3.035, 14.77], [0.526, 5.766, 14.77], [-2.103, 8.498, 14.77], [9.462, 1.214, 14.77], [6.834, 3.945, 14.77], [4.205, 6.677, 14.77], [1.577, 9.408, 14.77], [1.577, 1.518, 13.977], [5.257, 2.428, 13.977], [2.628, 5.159, 13.977], [0.0, 7.891, 13.977], [-2.628, 10.622, 13.977], [8.936, 3.338, 13.977], [6.308, 6.07, 13.977], [3.68, 8.801, 13.977], [1.051, 11.533, 13.977], [-1.051, 4.249, 13.977], [-3.68, 6.98, 13.977], [7.359, 9.712, 13.977], [11.564, 0.607, 13.977], [0.0, 0.0, 13.193], [3.68, 0.91, 13.193], [1.051, 3.642, 13.193], [-1.577, 6.373, 13.193], [-4.205, 9.105, 13.193], [7.359, 1.821, 13.193], [4.731, 4.552, 13.193], [2.103, 7.284, 13.193], [-0.526, 10.015, 13.193], [11.039, 2.731, 13.193], [8.411, 5.463, 13.193], [5.782, 8.194, 13.193], [3.154, 10.926, 13.193], [3.68, 8.801, 11.656], [7.359, 9.712, 11.656], [11.564, 0.607, 11.656], [8.936, 3.338, 11.656], [6.308, 6.07, 11.656], [-2.628, 10.622, 11.656], [1.577, 1.518, 11.656], [-1.051, 4.249, 11.656], [-3.68, 6.98, 11.656], [1.051, 11.533, 11.656], [5.257, 2.428, 11.656], [2.628, 5.159, 11.656], [0.0, 7.891, 11.656], [0.0, 0.0, 10.87], [3.68, 0.91, 10.87], [1.051, 3.642, 10.87], [-1.577, 6.373, 10.87], [-4.205, 9.105, 10.87], [7.359, 1.821, 10.87], [4.731, 4.552, 10.87], [2.103, 7.284, 10.87], [-0.526, 10.015, 10.87], [11.039, 2.731, 10.87], [8.411, 5.463, 10.87], [5.782, 8.194, 10.87], [3.154, 10.926, 10.87], [5.257, 10.319, 10.079], [-4.731, 11.229, 10.079], [-0.526, 2.124, 10.079], [10.513, 4.856, 10.079], [7.885, 7.587, 10.079], [5.782, 0.304, 10.079], [3.154, 3.035, 10.079], [0.526, 5.766, 10.079], [-2.103, 8.498, 10.079], [9.462, 1.214, 10.079], [6.834, 3.945, 10.079], [4.205, 6.677, 10.079], [1.577, 9.408, 10.079], [2.103, 7.284, 8.506], [5.782, 8.194, 8.506], [3.154, 10.926, 8.506], [7.359, 1.821, 8.506], [4.731, 4.552, 8.506], [-4.205, 9.105, 8.506], [13.667, 0.0, 8.506], [11.039, 2.731, 8.506], [8.411, 5.463, 8.506], [-0.526, 10.015, 8.506], [3.68, 0.91, 8.506], [1.051, 3.642, 8.506], [-1.577, 6.373, 8.506], [5.257, 10.319, 7.803], [-4.731, 11.229, 7.803], [-0.526, 2.124, 7.803], [10.513, 4.856, 7.803], [7.885, 7.587, 7.803], [5.782, 0.304, 7.803], [3.154, 3.035, 7.803], [0.526, 5.766, 7.803], [-2.103, 8.498, 7.803], [9.462, 1.214, 7.803], [6.834, 3.945, 7.803], [4.205, 6.677, 7.803], [1.577, 9.408, 7.803], [3.68, 8.801, 7.084], [7.359, 9.712, 7.084], [11.564, 0.607, 7.084], [8.936, 3.338, 7.084], [6.308, 6.07, 7.084], [-2.628, 10.622, 7.084], [1.577, 1.518, 7.084], [-1.051, 4.249, 7.084], [-3.68, 6.98, 7.084], [1.051, 11.533, 7.084], [5.257, 2.428, 7.084], [2.628, 5.159, 7.084], [0.0, 7.891, 7.084]]}}], "run_times": ["starting structure from the learned potential PET-MAD, 2 runs (144 to 183 atoms): 53 s each on 16 vCPUs (AMD EPYC).", "r²SCAN+rVV10 relaxation in our DFT code, 2 runs (144 to 183 atoms): 396 to 972 s each on 60 vCPUs (AMD EPYC).", "r²SCAN+rVV10 single point in our DFT code, 2 runs (144 to 183 atoms): 211 to 512 s each on 60 vCPUs (AMD EPYC).", "r²SCAN+rVV10 single points on the whole and its two parts in our DFT code, 2 runs (144 to 183 atoms): 261 to 401 s each on 60 vCPUs (AMD EPYC).", "HSE06 run on the free sheet of PbI₂ for its spin–orbit shifts, without the coupling, started from r²SCAN, in our DFT code (3 atoms): 760 s on 16 vCPUs (Intel Xeon).", "HSE06 run on the free sheet of PbI₂ for its spin–orbit shifts, with the coupling, started from r²SCAN, in our DFT code (3 atoms): 3,174 s on 16 vCPUs (Intel Xeon)."]}